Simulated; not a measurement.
{"formula": "CsPuH2Br8", "space_group": "P-1", "property": "refractive index and optical absorption", "method": {"name": "r²SCAN+rVV10 by independent particles, moved to HSE06's gap, without excitons, local fields, phonons or spin–orbit coupling", "program": "dft", "known_error": "We have no test on magnets, and in our tests on 54 other crystals with direct gaps over 1.2 eV, it missed the refractive index measured below the gap by 3% on average."}, "notes": ["In a magnet one shift for all transitions is crude, and those within an ion's own shell, which colour many such crystals, are missing. With Pu, spin–orbit coupling could lower the edge by anything from almost nothing to about 1.2 eV, and no value from this spectrum is corrected for that. If p, d or f levels of Pu form a band edge, spin–orbit coupling mixes them, which can brighten a weak or forbidden transition, though not one that parity forbids. r²SCAN+rVV10 misplaces the f levels of Pu, so the transitions from or to them are unreliable.", "Spin–orbit coupling, which is left out, splits a partly filled f shell, and may change the gap and this spectrum markedly.", "The onsets share the error of HSE06's gap. We have no test on such magnets, and in our tests on four magnetic dioxides of actinides HSE06 missed the measured gap by 0.3 eV on average.", "The remaining notes are on the crystal's structure and ground state.", "A partly filled 5f shell has several states in r²SCAN, and a calculation can end in one that is up to 0.1 eV per atom above the lowest, with another gap and another ranking of the magnetic orders.", "r²SCAN puts the filled 5f levels of plutonium too high and the empty ones too low, so the real gap may be much wider than r²SCAN's, as it was by 1.5 to 2 eV in our tests of three dioxides.", "r²SCAN+rVV10 can choose the wrong magnetic order, or give one to a crystal that really has none."], "caution": "The crystal's structure or ground state is in some doubt; see the notes after the results.", "structure": {"cell": {"a": 6.786, "b": 6.678, "c": 9.397, "alpha": 91.41, "beta": 61.28, "gamma": 81.5}, "sites": [["Cs", "1a", 0, 0, 0], ["Pu", "1b", 0, 0, 0.5], ["H", "2i", 0.4518, 0.3914, 0.7232], ["Br", "2i", 0.3219, 0.7774, 0.5508], ["Br", "2i", 0.0032, 0.3211, 0.672], ["Br", "2i", 0.324, 0.1113, 0.2252], ["Br", "2i", 0.3229, 0.4517, 0.897]], "relaxed_in": "r²SCAN+rVV10", "starting_structure": "a calculated one from the Alexandria database"}, "values": {"refractive_index_at_long_wavelengths": 2.07, "electronic_permittivity": 4.28, "refractive_index_at_589_nm": 2.03, "refractive_index_at_589_nm_by_polarisation": {"at 27° from c": 1.98, "at 55° from a": 2.03, "at 26° from b": 2.09}, "birefringence_at_long_wavelengths": 0.102, "birefringence_at_589_nm": 0.108, "abbe_number": null, "onset_of_direct_absorption_at_1_per_μm_eV": 1.67, "onset_above_band_gap_eV": 0.16, "onset_of_direct_absorption_at_10_per_μm_eV": 1.88, "direct_absorption_at_589_nm_per_μm": 12, "efficiency_of_an_ideal_solar_cell_0.5_μm_thick_by_direct_absorption_percent": 26.4}, "ground_state": {"method": "r²SCAN+rVV10", "program": "dft", "energy_above_hull_meV_per_atom": 42, "magnetic_order": "antiferromagnetic"}, "notes_on_the_results": {"notes": ["Every transition is moved up by 0.69 eV, which makes the least direct gap 1.54 eV, as in HSE06. The band gap in HSE06 is 1.51 eV, and without phonons nothing is absorbed between the two.", "The transition across r²SCAN+rVV10's least direct gap is forbidden or nearly so: its Kane energy 2|p|²/m is under 0.01 eV. No transition at that point up to 3.0 eV higher has a mean Kane energy of 1 eV.", "The polarisations' onsets lie close together: their spread, from where one reaches 1 per μm to where all do, is 0.07 eV.", "Up to 9 eV, the mean ε₂, smoothed by 0.1 eV, has 6 peaks, of which the lowest in energy and the most prominent are 2.4 at 2.0 eV, 2.7 at 4.1 eV, 3.4 at 6.0 eV and 3.0 at 7.3 eV.", "Light of 589 nm lies above the direct gap, so the index there is the real part of a complex one, which we haven't tested and which can change fast with the wavelength. The mean index doesn't rise from 656 nm to 486, where it is 2.41 and 2.11, so it has no Abbe number.", "Sunlight (AM1.5G) offers 28.5 mA/cm² above the band gap of 1.51 eV, of which a film 500 nm thick on a mirror, with no reflection at its front, absorbs 23.7. With only the radiative loss of a perfect absorber with that gap, a film's efficiency would be 26.4%.", "The remaining notes are on the crystal's structure and ground state.", "The crystal's relaxation moved far from the starting structure.", "The crystal's strongest bonds, judged by their lengths, formed layers before its relaxation, and now form a three-dimensional network.", "The ground state's moments on plutonium are the spins alone, without the orbital moments that spin–orbit coupling brings. The real moments on plutonium, and their order, may be quite different, or they may vanish."]}, "run_times": {"this_property": ["HSE06 single point with band energies, 2 runs (24 atoms, 12 k-points, bands at 8 k-points, spin-polarised): 23 to 37 min each on 32 vCPUs.", "PBEsol+U single point, 2 runs (24 atoms, 6 k-points, spin-polarised): 46 to 62 s each on 4 vCPUs (Intel Xeon).", "PBEsol+U search for the lowest filling of the orbitals (24 atoms, 6 k-points, spin-polarised, light settings): 2.9 min on 4 vCPUs (Intel Xeon).", "r²SCAN+rVV10 single point with independent-particle optics, 2 runs (24 atoms, 60 k-points, spin-polarised): 11 min (1 k-point for the optics, 62 empty bands) and 57 min (152 empty bands, k·p interpolation between the k-points) on 16 vCPUs (Intel Xeon).", "Together these used 51 vCPU-hours."]}}